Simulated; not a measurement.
{"formula": "Ca2NiIrO6", "space_group": "C2/m", "property": "relaxed structure and formation energy", "method": {"name": "r²SCAN+U (U = 2.4 eV on Ni)", "program": "dft", "known_error": "On oxides and halides with a U in our tests, it missed measured formation enthalpies by 0.03 eV per atom and volumes by 1% on average. Its competing phases and elements may have used any of our builds. Put on one zero, their energies agreed within 0.13 meV per atom in nine of ten, but about one magnetic run in fifty ended in another state."}, "notes": ["A learned potential took the relaxation's first steps, and DFT finished it. No distortion of lower symmetry was looked for, except any that an order of spins or orbitals brings, so the crystal may be unstable against one.", "The values with spin–orbit coupling rest on a further run, with no atom moved and the spins started along c. All the others leave it out.", "The hull is built from a list of measured and predicted phases of these elements, in the same method. Most of those were relaxed by a learned potential and then loosely by DFT, which in a few left the potential's cell as it was.", "The energies of the metals with a U, and of O₂, F₂ and Cl₂, each have a shift that is fitted to measured formation enthalpies.", "A label such as O1 counts that element's sites, in the structure's order.", "The formation energy is relative to fcc Ca, Ni's fitted energy, fcc Ir and O₂'s fitted energy.", "Its gap is called direct or indirect in the zone of the magnetic cell, which is twice as large as the crystal's primitive cell and folds its bands.", "With spin–orbit coupling a gap in r²SCAN+U is usually too narrow, so it needn't be nearer the real one than the gap without.", "The magnetic orders were compared without spin–orbit coupling, which is strong on Ir, and can change which is lowest.", "r²SCAN+U can choose the wrong magnetic order, or give one to a crystal that really has none."], "caution": "Some of these results are doubtful; see the notes after them.", "values": {"formation_energy_eV_per_atom": -1.999, "energy_above_hull_meV_per_atom": 26, "band_gap_eV": 0.67, "gap_is_direct": true, "least_direct_gap_eV": 0.67, "density_g_per_cm3": 6.21, "volume_Å3_per_atom": 11.43, "magnetic_order": "antiferromagnetic", "kind_of_order_is_decided_in_this_method": true, "net_moment_μB_per_formula_unit": 0.0, "formation_energy_with_spin_orbit_eV_per_atom": -2.007, "band_gap_with_spin_orbit_eV": 0.55, "dimensions_of_bonding": 3, "is_polar": false, "nearest_neighbours_Å": {"Ir–O": 1.93, "Ni–O": 2.03, "Ca–O": 2.29}, "neighbours": {"Ca": "11 O (5 at 2.29 to 2.40 and 6 at 2.79 to 3.10 Å) [1 more O at 3.20 Å]", "Ni": "6 O (4 at 2.03 and 2 at 2.06 Å) [NiO₆ octahedron, angles 86 to 94°]", "Ir": "6 O at 1.93 Å [IrO₆ octahedron]", "O1": "1 Ir at 1.93 Å, 1 Ni at 2.06 Å and 3 Ca (1 at 2.29 and 2 at 2.79 Å)", "O2": "1 Ir at 1.93 Å, 1 Ni at 2.03 Å (Ir–O–Ni 155°) and 4 Ca (2 at 2.39 to 2.40 and 2 at 3.05 to 3.10 Å)"}, "shortest_distances_of_other_pairs_Å": {"Ca–Ir": 3.26, "Ca–Ni": 3.29, "Ca–Ca": 3.74, "Ni–Ir": 3.83}, "lowest_mixture_of_other_formulas": [{"formula": "Ca3IrO6", "space_group": "R-3", "share_of_atoms": 0.667, "formation_energy_eV_per_atom": -2.453, "structure_is_from": "OQMD"}, {"formula": "Ni7O8", "space_group": "Fm-3m", "share_of_atoms": 0.167, "formation_energy_eV_per_atom": -1.166, "structure_is_from": "our own calculations"}, {"formula": "NiIr2O6", "space_group": "P4_2/mnm", "share_of_atoms": 0.1, "formation_energy_eV_per_atom": -1.053, "structure_is_by_analogy": true}, {"formula": "NiIrO4", "space_group": "Cmmm", "share_of_atoms": 0.067, "formation_energy_eV_per_atom": -1.003, "structure_is_from": "OQMD"}], "energy_above_that_mixture_meV_per_atom": 3}, "structure": {"cell": {"a": 9.39, "b": 5.426, "c": 5.494, "beta": 125.26}, "sites": [["Ca", "4i", 0.2498, 0, 0.7338], ["Ni", "2a", 0, 0, 0], ["Ir", "2d", 0, 0.5, 0.5], ["O", "4i", 0.2593, 0, 0.1606], ["O", "8j", 0.0548, 0.254, 0.3132]], "relaxed_in": "r²SCAN+U (U = 2.4 eV on Ni)", "before_relaxation": {"source": "a calculated one from the Alexandria database", "space_group": "C2/m", "cell": {"a": 9.505, "b": 5.511, "c": 5.539, "beta": 125.06}, "sites": [["Ca", "4i", 0.2495, 0, 0.7301], ["Ni", "2a", 0, 0, 0], ["Ir", "2d", 0, 0.5, 0.5], ["O", "4i", 0.2602, 0, 0.1591], ["O", "8j", 0.0568, 0.2539, 0.3148]]}}, "notes_on_the_results": {"notes": ["Through its 11 O, Ca shares faces with 4 Ca, 3 Ni and 3 Ir, edges with 2 Ca, 1 Ni and 1 Ir, and corners with 10 Ca. Through its 6 O, Ni shares faces with 6 Ca, edges with 2 Ca, and corners with 6 Ir. Through its 6 O, Ir shares faces with 6 Ca, edges with 2 Ca, and corners with 6 Ni.", "The crystal lies 26 meV per atom above another structure of this formula, one from the Materials Project in space group P2_1/c. That structure has a formation energy of −2.026 eV per atom and 11.4 Å³ per atom, and is listed with 20 atoms in its primitive cell. On its own mesh of k-points, that structure's gap is 0.8 eV in r²SCAN+U (a full calculation may find another magnetic order, and a gap that differs by about 1 eV).", "In its magnetic order, a distortion shifts atoms by up to 0.03 Å, which is averaged out in the structure that is given. Before that averaging, Ni has 6 O (2 at 2.02, 3 at 2.03 and 1 at 2.08 Å).", "Occupations of the d shells' natural orbitals, out of 1 for each spin, with U = 2.4 eV on Ni: Ni, majority 1.00 × 2, 0.99, 0.98 × 2 and minority 0.99 × 3, 0.15 × 2.", "The crystal has moments on Ir, which has no U, and in our tests on such compounds the gap in r²SCAN+U was typically a third of HSE06's."]}, "run_times": {"relaxation_and_ground_state": ["The learned potential PET-OMat, first guess at the structure, which DFT may not use (10 atoms): 11 s on 4 vCPUs (AMD EPYC).", "r²SCAN+U single point, 9 runs (10 atoms): from 10 s (162 k-points, light settings) to 19 s (162 k-points, spin-polarised, light settings) on 4 vCPUs (AMD EPYC), summing to 2.3 min.", "r²SCAN+U single point, 14 runs (spin-polarised): from 9 s (20 atoms, 90 k-points, light settings) to 44 s (20 atoms, 192 k-points) on 16 vCPUs, summing to 4.8 min.", "r²SCAN+U search for the lowest filling of the orbitals (10 atoms, 3×3×3 k-mesh, spin-polarised, light settings): 25 s on 4 vCPUs (AMD EPYC).", "r²SCAN+U relaxation, 5 runs (spin-polarised): from 16 s (10 atoms, 162 k-points, 6 steps) to 34 s (20 atoms, 81 k-points, 6 steps) on 16 vCPUs (AMD EPYC), summing to 2.0 min.", "r²SCAN+U single point with band energies, 4 runs (20 atoms, spin-polarised): from 17 s (64 k-points, bands at 11 k-points) to 53 s (192 k-points, bands at 161 k-points) on 16 vCPUs (AMD EPYC), summing to 2.1 min.", "r²SCAN+U+SOC single point with band energies, 2 runs (20 atoms, 64 k-points): 35 s (bands at 11 k-points) and 36 s (with a search for the band edges over many further k-points) on 16 vCPUs (AMD EPYC).", "Together these used 2.9 vCPU-hours."]}}